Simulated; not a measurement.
{"material": "amorphous SiO₂/largely crystalline HfO₂ with an oxide layer of 75% Sc and 25% Ag", "family": "dipole layers between amorphous silica and largely crystalline hafnia", "design": {"dopant": "Sc", "codopant": "Ag", "share": 25}, "added_cations_1e14_per_cm2": {"Ag": 1.81, "Sc": 5.44}, "method": "Learned potentials made this structure. NEP89 quenched the two films, and PET-MAD relaxed them, and then, with every mass set to 25 u, melted the middle of the stack at 5000 K, held it at 3200 K for 4.5 ps, cooled it to 1400 K in 9 ps and then to 100 K, and relaxed it. r²SCAN at 500 eV (PAW, Γ point, dipole correction) then relaxed it for up to 12 steps, towards 0.12 eV/Å. Atoms tagged 0 stayed where the potentials put them, and those tagged 2 moved as one body. The undoped stacks' and crystalline oxides' values were calculated beforehand in the DFT code, with the same PAW files. A threshold shift is the vacuum step of a blank, which is the same stack with a layer of HfO₂, less this stack's.", "check_against_measurements": "This method missed its check: for six elements, differences between mean shifts were 0.32 V off, where 0.25 was allowed and predicting no change gives 0.44. That supports a large change's direction, and not its size. The other quantities are unchecked. No measured shift was compared for Ag. Measured with Sc alone, in other stacks: −0.05 V for a whole film of its oxide, with fixed charge taken out (Adachi et al., ECS Transactions 11(4), 157, 2007).", "limits": "There is no silicon channel, gate metal or fixed charge, and the layer was put at the interface by hand. The potentials have no explicit long-range electrostatics. PET-MAD's energies favour large dipoles more than r²SCAN's do, so it probably exaggerates differences between layers. The slab's free faces can set its gap. The melt's height is fixed by an assumed volume for each oxide, which the added thickness mostly repeats.", "note": "This is one small glass. Its step scatters from glass to glass by 0.6 to 1.2 V, depending on the layer, so only the mean of many is a prediction. A state's shares are as the DFT code divides it among the atoms, and another division would give other shares.", "zero_of_the_shifts": "The blank only adds HfO₂ to HfO₂, which should shift nothing, yet its vacuum step lies 0.26 ± 0.05 V from that of the stack with no layer, for an unknown cause. So the zero of these shifts is unsure by about that much, and those from the blank were mostly more negative than the measured ones.", "threshold_shift_of_all_cells_V": {"mean": -0.388, "standard_error": 0.074, "cells": 125, "mean_from_the_stack_with_no_layer": -0.122}, "r2SCAN": {"vacuum_step_hafnia_less_silica_eV": -0.815, "slab_gap_eV": 3.305, "highest_filled_state_shares": {"Si": 0.0, "O": 0.58, "Hf": 0.03, "Sc": 0.01, "Ag": 0.38}, "lowest_empty_state_shares": {"Si": 0.0, "O": 0.42, "Hf": 0.36, "Sc": 0.01, "Ag": 0.21}, "threshold_shift_V": -1.277, "largest_force_left_eV_per_angstrom": 0.102, "dopants": {"Ag": {"effective_coordination_number": 5.13, "oxygen_bond_angstrom": 2.504, "share_of_its_oxygens_on_Si": 0.64, "share_of_its_oxygens_on_Hf": 0.36}, "Sc": {"effective_coordination_number": 4.87, "oxygen_bond_angstrom": 2.072, "share_of_its_oxygens_on_Si": 0.33, "share_of_its_oxygens_on_Hf": 0.78}}, "Si_O_Si_bridges": 43, "oxygens_on_one_Si": 10, "O_O_bonds": 0}, "structure_from_the_learned_potentials": {"cell_angstrom": [10.5, 10.5, 29.0], "elements": "Si O Si Si Si O O O O Si O O Si O O O O O Si O O Si O O Si Si O Si O Si O O O O Si O O Si O Si O O O Si Si O Si Si Si O Si O O O Si O O O O O O O O Si O O O O O Si O O O Hf Hf Hf Hf Hf Hf O Hf O Hf O O O O O Hf Hf O O O O Hf O O O Hf O O O O O Hf O O O O Hf Hf Hf Hf O O O O O O O O Hf O Hf O O O Hf O O O O Hf O O O O Hf O Hf O O Hf O O O Sc O O O Ag O O Sc O Sc Sc O Ag Sc O Sc", "tags": "111101100011101111100011001001100010010001111001001111000110010000110111121221211111212122211222211112121211212212112211112112211122112222221222111111111111111111", "positions_angstrom": [[10.217, 6.098, 11.904], [10.053, 2.24, 12.107], [6.996, 8.14, 12.192], [2.735, 7.976, 9.473], [8.864, 7.868, 6.537], [7.563, 1.081, 12.194], [0.643, 4.798, 11.554], [5.533, 2.681, 6.874], [7.373, 4.471, 6.234], [2.384, 2.802, 9.09], [3.053, 8.002, 13.606], [9.098, 3.856, 10.418], [5.048, 5.554, 11.968], [10.433, 10.126, 8.765], [3.45, 9.443, 9.525], [8.877, 1.139, 10.034], [9.715, 6.918, 10.544], [3.25, 1.663, 9.867], [8.339, 7.335, 9.656], [9.747, 3.645, 5.586], [7.304, 3.575, 8.678], [9.928, 2.061, 5.966], [5.998, 6.855, 12.164], [0.785, 6.976, 12.802], [4.35, 5.27, 8.994], [6.373, 3.944, 7.385], [2.253, 7.811, 10.99], [0.784, 9.171, 7.753], [3.167, 4.187, 8.875], [8.522, 5.305, 14.355], [9.708, 0.552, 14.795], [6.188, 0.344, 5.856], [8.029, 0.079, 7.701], [1.421, 7.861, 8.439], [0.016, 3.401, 11.055], [2.064, 2.247, 7.627], [4.922, 0.519, 8.208], [6.009, 0.474, 12.322], [10.311, 8.581, 6.616], [8.949, 4.845, 6.367], [3.718, 6.763, 9.074], [8.998, 5.502, 12.797], [8.198, 8.111, 13.302], [8.456, 4.579, 9.172], [4.219, 0.378, 9.643], [1.906, 10.106, 7.07], [2.13, 1.106, 6.493], [9.106, 0.927, 11.65], [5.07, 1.144, 6.708], [5.334, 5.141, 7.726], [2.69, 8.014, 15.199], [6.059, 9.389, 12.588], [5.337, 0.54, 10.804], [7.629, 5.884, 9.6], [7.746, 10.481, 6.095], [3.649, 1.097, 5.91], [9.071, 6.394, 5.862], [5.127, 5.043, 10.393], [5.595, 4.282, 12.76], [9.815, 1.931, 7.595], [0.899, 1.515, 5.495], [5.25, 1.356, 13.395], [9.45, 4.824, 7.924], [9.256, 0.728, 8.533], [8.181, 7.773, 8.022], [7.981, 8.925, 5.655], [3.462, 5.878, 12.254], [9.842, 10.12, 12.171], [8.751, 1.072, 5.378], [2.421, 7.114, 12.424], [7.544, 8.34, 10.636], [1.014, 2.877, 9.924], [6.907, 2.767, 18.656], [7.002, 9.162, 23.193], [2.092, 4.319, 16.091], [8.752, 6.578, 22.094], [5.25, 1.326, 22.091], [4.981, 2.516, 18.001], [5.25, 6.576, 22.095], [7.055, 5.812, 14.738], [6.884, 4.53, 19.663], [6.516, 7.83, 17.095], [10.404, 5.485, 19.285], [5.535, 6.418, 19.96], [1.749, 10.457, 23.562], [8.838, 1.304, 19.981], [0.005, 5.17, 21.615], [1.872, 6.14, 19.92], [0.002, 9.165, 23.194], [1.75, 6.576, 22.098], [10.498, 10.419, 21.61], [1.774, 1.176, 19.863], [8.215, 9.106, 19.398], [3.499, 10.414, 21.607], [0.001, 3.913, 23.196], [7.002, 2.44, 21.804], [1.749, 2.763, 23.619], [6.977, 9.711, 15.422], [6.931, 7.565, 18.992], [8.992, 2.102, 16.877], [1.144, 3.663, 19.523], [8.752, 8.014, 23.621], [4.048, 0.74, 17.674], [5.25, 10.455, 23.564], [7.083, 0.338, 19.518], [0.002, 7.695, 21.803], [2.245, 6.524, 15.825], [0.859, 3.908, 14.581], [8.749, 10.456, 23.568], [3.344, 10.488, 19.444], [8.752, 1.327, 22.093], [3.501, 9.163, 23.192], [0.26, 7.172, 16.497], [1.751, 8.017, 23.622], [5.194, 1.169, 19.978], [3.828, 8.678, 16.079], [7.003, 10.413, 21.608], [3.5, 7.689, 21.806], [5.493, 9.178, 19.071], [8.545, 6.293, 19.994], [10.147, 0.109, 17.982], [2.952, 4.434, 19.684], [0.0, 2.447, 21.801], [10.223, 2.489, 15.241], [0.573, 5.324, 17.353], [7.002, 7.689, 21.804], [8.748, 5.205, 23.565], [10.404, 2.163, 18.67], [10.354, 7.512, 18.424], [7.115, 5.436, 17.955], [5.251, 2.763, 23.618], [3.497, 5.162, 21.612], [8.588, 0.025, 16.494], [4.934, 3.83, 19.696], [6.998, 5.163, 21.61], [3.5, 2.44, 21.804], [5.249, 5.204, 23.568], [3.5, 3.911, 23.195], [8.752, 2.764, 23.621], [1.748, 1.328, 22.09], [9.178, 3.88, 18.882], [5.251, 8.014, 23.618], [7.001, 3.911, 23.193], [1.751, 5.206, 23.574], [3.551, 3.69, 14.995], [0.968, 2.605, 16.851], [7.519, 7.724, 15.367], [1.164, 8.664, 15.235], [8.62, 3.764, 14.926], [6.902, 0.454, 17.56], [6.466, 2.994, 10.989], [9.264, 8.65, 15.996], [2.047, 9.042, 19.209], [5.22, 3.119, 14.357], [5.953, 2.993, 16.28], [9.976, 9.2, 13.919], [7.704, 3.732, 16.956], [9.461, 6.281, 15.271], [3.621, 7.427, 18.767], [5.453, 9.598, 16.857], [3.374, 3.906, 17.768], [10.491, 9.312, 19.425]]}, "structure_after_r2SCAN": {"cell_angstrom": [10.5, 10.5, 29.0], "elements": "Si O Si Si Si O O O O Si O O Si O O O O O Si O O Si O O Si Si O Si O Si O O O O Si O O Si O Si O O O Si Si O Si Si Si O Si O O O Si O O O O O O O O Si O O O O O Si O O O Hf Hf Hf Hf Hf Hf O Hf O Hf O O O O O Hf Hf O O O O Hf O O O Hf O O O O O Hf O O O O Hf Hf Hf Hf O O O O O O O O Hf O Hf O O O Hf O O O O Hf O O O O Hf O Hf O O Hf O O O Sc O O O Ag O O Sc O Sc Sc O Ag Sc O Sc", "tags": "111101100011101111100011001001100010010001111001001111000110010000110111121221211111212122211222211112121211212212112211112112211122112222221222111111111111111111", "positions_angstrom": [[10.12, 6.138, 11.875], [9.974, 2.285, 12.106], [6.875, 8.19, 12.08], [2.731, 7.978, 9.467], [8.864, 7.868, 6.537], [7.508, 1.089, 12.181], [0.566, 4.846, 11.551], [5.533, 2.681, 6.874], [7.373, 4.471, 6.234], [2.384, 2.802, 9.09], [2.927, 8.017, 13.598], [9.083, 3.874, 10.4], [4.952, 5.588, 11.943], [10.433, 10.126, 8.765], [3.461, 9.437, 9.526], [8.842, 1.179, 10.007], [9.67, 6.957, 10.499], [3.22, 1.644, 9.859], [8.291, 7.347, 9.634], [9.747, 3.645, 5.586], [7.304, 3.575, 8.678], [9.928, 2.061, 5.966], [5.885, 6.905, 12.026], [0.691, 7.006, 12.764], [4.35, 5.27, 8.994], [6.373, 3.944, 7.385], [2.198, 7.838, 10.966], [0.784, 9.171, 7.753], [3.167, 4.187, 8.875], [8.22, 5.459, 14.216], [9.412, 0.664, 14.647], [6.188, 0.344, 5.856], [8.029, 0.079, 7.701], [1.421, 7.861, 8.439], [-0.007, 3.432, 11.055], [2.064, 2.247, 7.627], [4.922, 0.519, 8.208], [5.942, 0.503, 12.271], [10.311, 8.581, 6.616], [8.949, 4.845, 6.367], [3.718, 6.763, 9.074], [8.828, 5.596, 12.692], [8.074, 8.216, 13.179], [8.439, 4.595, 9.162], [4.211, 0.38, 9.632], [1.906, 10.106, 7.07], [2.13, 1.106, 6.493], [9.052, 0.964, 11.619], [5.07, 1.144, 6.708], [5.334, 5.141, 7.726], [2.428, 8.046, 15.148], [5.911, 9.411, 12.486], [5.362, 0.607, 10.733], [7.593, 5.89, 9.582], [7.746, 10.481, 6.095], [3.649, 1.097, 5.91], [9.071, 6.394, 5.862], [5.093, 5.009, 10.396], [5.457, 4.337, 12.792], [9.815, 1.931, 7.595], [0.899, 1.515, 5.495], [5.118, 1.385, 13.288], [9.45, 4.824, 7.924], [9.256, 0.728, 8.533], [8.181, 7.773, 8.022], [7.981, 8.925, 5.655], [3.366, 5.906, 12.216], [9.813, 10.158, 12.079], [8.751, 1.072, 5.378], [2.318, 7.137, 12.397], [7.457, 8.379, 10.544], [1.021, 2.906, 9.946], [6.458, 2.908, 18.491], [6.528, 9.277, 23.013], [1.689, 4.396, 15.928], [8.278, 6.693, 21.914], [4.775, 1.441, 21.911], [4.534, 2.614, 17.86], [4.775, 6.691, 21.915], [6.763, 6.05, 14.509], [6.389, 4.664, 19.487], [6.282, 8.008, 16.948], [9.952, 5.608, 19.118], [5.076, 6.552, 19.775], [1.274, 10.572, 23.382], [8.387, 1.434, 19.796], [-0.47, 5.284, 21.434], [1.412, 6.267, 19.753], [-0.473, 9.28, 23.013], [1.275, 6.691, 21.918], [10.023, 10.534, 21.429], [1.307, 1.294, 19.677], [7.824, 9.227, 19.282], [3.024, 10.529, 21.427], [-0.473, 4.028, 23.015], [6.527, 2.554, 21.623], [1.274, 2.878, 23.439], [6.649, 9.845, 15.238], [6.537, 7.685, 18.852], [8.549, 2.222, 16.67], [0.692, 3.779, 19.37], [8.278, 8.129, 23.44], [3.636, 0.83, 17.494], [4.775, 10.57, 23.384], [6.636, 0.432, 19.351], [-0.473, 7.81, 21.623], [1.927, 6.569, 15.722], [0.42, 4.077, 14.431], [8.274, 10.57, 23.388], [2.867, 10.613, 19.254], [8.277, 1.442, 21.913], [3.027, 9.278, 23.012], [-0.067, 7.296, 16.396], [1.276, 8.131, 23.442], [4.735, 1.284, 19.789], [3.501, 8.691, 16.112], [6.528, 10.528, 21.428], [3.025, 7.804, 21.626], [5.14, 9.299, 18.905], [8.075, 6.4, 19.818], [9.739, 0.24, 17.827], [2.492, 4.565, 19.504], [-0.474, 2.562, 21.62], [9.805, 2.629, 15.059], [0.211, 5.452, 17.22], [6.527, 7.804, 21.624], [8.273, 5.32, 23.385], [9.958, 2.296, 18.506], [9.893, 7.625, 18.283], [6.637, 5.548, 17.776], [4.776, 2.878, 23.438], [3.022, 5.277, 21.432], [8.233, 0.167, 16.328], [4.464, 3.947, 19.538], [6.524, 5.278, 21.43], [3.025, 2.555, 21.624], [4.774, 5.319, 23.387], [3.025, 4.026, 23.015], [8.278, 2.879, 23.441], [1.273, 1.443, 21.91], [8.752, 4.014, 18.64], [4.776, 8.129, 23.438], [6.526, 4.026, 23.013], [1.276, 5.321, 23.394], [3.092, 3.677, 14.793], [0.523, 2.734, 16.678], [7.249, 7.887, 15.212], [0.93, 8.74, 15.128], [8.204, 3.919, 14.779], [6.535, 0.585, 17.398], [6.52, 3.092, 11.109], [8.989, 8.81, 15.84], [1.608, 9.156, 19.01], [4.807, 3.118, 14.247], [5.503, 3.102, 16.137], [9.801, 9.308, 13.858], [7.265, 3.848, 16.804], [9.142, 6.411, 15.172], [3.184, 7.51, 18.589], [5.136, 9.717, 16.714], [2.92, 3.955, 17.605], [10.029, 9.447, 19.288]]}, "run_times": ["melt and quench of 2 cells with the learned potential PET-MAD, 64 runs (162 atoms): 1,986 to 4,595 s each on 4 vCPUs (AMD EPYC, Intel Xeon).", "r²SCAN relaxation, 125 runs (162 atoms): 136 to 668 s each on 16 vCPUs (AMD EPYC, Intel Xeon).", "HSE06 single point, 4 runs (162 atoms): 524 to 683 s each on 16 vCPUs (AMD EPYC)."]}